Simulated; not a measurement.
{"formula": "Rb4(O2)3", "space_group": "P1", "property": "plasma frequency and Fermi velocity", "method": {"name": "r²SCAN", "program": "The DFT code and BoltzTraP2 26.3.1", "known_error": "In our tests on 28 metals, its plasma frequencies missed the measured ones by 13% in the median and were mostly too high, most of all in the magnets Fe and FeSn, at 1.7 and 2.6 times the measured."}, "notes": ["BoltzTraP2 interpolated the bands from 794 irreducible k-points. The sums over the Fermi surface are at 300 K, without spin–orbit coupling. The plasma frequency is Drude's, unscreened. All electrons are taken to have one mean free path λ, which isn't calculated. Correlations that make electrons heavier are left out.", "These are the figures of the magnetic order that is given, and can change much with that order.", "The remaining notes are on the crystal's structure and ground state.", "r²SCAN can give a metal moments that are too large, or that the real one lacks, and can choose the wrong order."], "caution": "The crystal's structure or ground state is in some doubt; see the notes after the results.", "values": {"plasma_frequency_eV": 0.39, "rms_fermi_velocity_1e5_m_per_s": 0.41, "resistivity_times_mean_free_path_1e-16_ohm_m2": 138, "lowest_plasma_frequency_eV": 0.32, "highest_plasma_frequency_eV": 0.48, "resistivity_times_mean_free_path_along_best_axis_1e-16_ohm_m2": 93.0, "resistivity_times_mean_free_path_along_worst_axis_1e-16_ohm_m2": 201, "spin_polarisation_of_current_percent": -100}, "structure": {"cell": {"a": 7.86, "b": 7.918, "c": 7.929, "alpha": 108.76, "beta": 107.68, "gamma": 109.5}, "sites": [["Rb", "1a", 0, 0, 0], ["Rb", "1a", 0.0148, 0.5128, 0.009], ["Rb", "1a", 0.1264, 0.4082, 0.5231], ["Rb", "1a", 0.4009, 0.2871, 0.8976], ["Rb", "1a", 0.5059, 0.8895, 0.6077], ["Rb", "1a", 0.5258, 0.9097, 0.1191], ["Rb", "1a", 0.6036, 0.3811, 0.4903], ["Rb", "1a", 0.9006, 0.7829, 0.3974], ["O", "1a", 0.0117, 0.6827, 0.7215], ["O", "1a", 0.1992, 0.8291, 0.7649], ["O", "1a", 0.2536, 0.9517, 0.3081], ["O", "1a", 0.2696, 0.0887, 0.481], ["O", "1a", 0.2954, 0.424, 0.2389], ["O", "1a", 0.4493, 0.5872, 0.2526], ["O", "1a", 0.5613, 0.6378, 0.8079], ["O", "1a", 0.7005, 0.6615, 0.9816], ["O", "1a", 0.7255, 0.1863, 0.003], ["O", "1a", 0.7743, 0.3269, 0.1916], ["O", "1a", 0.8079, 0.1296, 0.5393], ["O", "1a", 0.957, 0.1488, 0.7009]], "relaxed_in": "r²SCAN", "starting_structure": "a measured one from the Crystallography Open Database"}, "ground_state": {"method": "r²SCAN", "program": "dft", "energy_above_hull_meV_per_atom": 0, "magnetic_order": "ferromagnetic", "kind_of_order_is_decided_in_this_method": false}, "notes_on_the_results": {"notes": ["The plasma frequency is 0.48 eV at 15° from [101], 0.37 at 10° from [110] and 0.32 at 7° from [1−1−1], with a root mean square of 0.39.", "The resistivity times λ is 93.0 × 10⁻¹⁶ Ω m² at 11° from [101], 167 at 6° from [110] and 201 at 12° from [1−1−1], with a harmonic mean of 138.", "The mean plasma frequency is 0.00 eV for the majority spin and 0.39 eV for the minority spin, which add in squares. In these sums the two spins have 0.00 and 0.70 states per eV and atom. With one relaxation time, the current's spin polarisation is 100%, in favour of the minority spin.", "The remaining notes are on the crystal's structure and ground state.", "The crystal's relaxation began in space group I-43d with 20 atoms in the primitive cell, and didn't keep that symmetry.", "The magnetic order is undecided, since the lowest states are too close to rank with confidence.", "The crystal's O₂ or O₃ groups have unpaired electrons, which r²SCAN spreads into a band. The superoxides of K, Rb and Cs are really insulators (Kováčik et al., 2012, arXiv:1206.1423), and this crystal may well be one too."]}, "run_times": {"this_property": ["r²SCAN single point with band energies, 5 runs (20 atoms, 294 k-points, spin-polarised): from 2.6 min (bands at 320 k-points) to 5.8 min (bands at 316 k-points) on 16 vCPUs (AMD EPYC), summing to 21 min.", "BoltzTraP2, band interpolation and Boltzmann transport, 3 runs (20 atoms, 10 bands): from 4 s (112 irreducible k-points) to 7 s (794 irreducible k-points) on 4 vCPUs (Intel Xeon), summing to 15 s.", "Together these used 5.7 vCPU-hours."]}}